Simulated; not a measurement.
{"film": "amorphous In–Zn oxide (In:Zn = 1:5)", "defect": "an oxygen vacancy", "method": "Plane-wave PAW DFT in VASP 6.6.1, with the potentials In_d, Ga_d_GW, Zn, O and H, at 450 eV, in a periodic amorphous cell of about 72 metal atoms, made self-consistent at the one k-point (¼, ¼, ¼). Each run begins with a rough one in PBEsol, which in a charged cell gives a BRMIX warning, as it starts from neutral atoms. Every run is a single point at a structure that r²SCAN relaxed in our DFT code, in a cell that a learned potential had quenched. A defect's structure is a minimum from a search about one site. It needn't be the lowest there, nor its charge the stable one. The cell has one defect for about 100 O, and a uniform background cancels any charge. Its O are matched to the perfect film's by the least movement, which also names any vacant site, and a distance from the defect is from the nearest of that site and its H. The O K edge is the absorption of X-rays by one O's 1s electron, in the dipole approximation, as the mean of three polarisations. The cell is made self-consistent, without spin, with a whole 1s electron or half of one taken from that O and from the cell, in the meta-GGA r²SCAN or LAK. With that density held, the empty levels are found at four special k-points. A line's energy is its level, plus the cost in total energy of the whole hole in the same functional, plus one constant for each method, which puts crystalline ZnO's highest peak at 537.6 eV, the median of seven published spectra, which span 1.1 eV. Lines are Gaussians, 1 eV wide at half height, and there are no vibrations or excitations of a second electron. Everything is for 528 to 548 eV. The edge is where the cross-section first reaches 0.25 Mb, the mean energy is weighted by it, and a peak is a maximum that stands out by 3% of the highest. An initial-state shift is the depth of r²SCAN's 1s level with no hole, less the mean in the perfect cell. For that, the levels of the half of the atoms that lie furthest from the defect are aligned with the perfect cell's. The O is the hydroxyl's, or at a vacancy the one within 4 Å whose level the vacancy changes most, up or down. It's compared with the O at the same site of the perfect film. A film's spectrum would be the mean over all its O. The initial-state shifts aren't corrected for the charged defect's periodic images or background. In, Ga and Zn count as bonded to O within 2.65, 2.35 and 2.5 Å, and to H within 2.45, 2.2 and 2.25, and H to O within 1.3.", "film's_making": "The film is modelled by 6 cubic, periodic and stoichiometric cells of 150 atoms, with no surface and no hydrogen of their own. A learned potential cooled each from a melt, at 30 K/ps from 1,900 to 700 K, at no pressure. Most compositions were cooled more slowly, but those like this one then tend to crystallise. 2 more of this film's cells were dropped for beginning to crystallise. r²SCAN relaxed the cells to zero pressure, though a cube keeps a shear stress of about 1 GPa, and aged them: it put a vacancy (neutral, and +2) or a proton at each O, or a hydride beside each metal atom, relaxed, undid that and relaxed again, and kept any form that was over 0.04 eV lower with no O–O or metal–metal bond. A wider search can still find lower ones. A sputtered or ALD film isn't made so, and its structure may differ.", "known_errors": "At three sites in r²SCAN with a whole hole, a 3×3×3 mesh in place of the four k-points changed the cross-section by 1% on average, and moved the edge and peaks by at most 0.1 eV, though a faint peak can come or go. No larger cell was tried, and no second code has repeated a spectrum.", "lab_check": "Six measured peaks of crystalline β-Ga₂O₃, In₂O₃ and Mg(OH)₂ were compared with our nearest ones. On the scale that we had fixed beforehand, from the highest peaks of ZnO and MgO, r²SCAN's with a whole hole were 1.0 eV off on average, or 30% of the peaks' spacing, which misses our bar of 15%. That matched different peaks of MgO, so after seeing the spectra we set the scale here on ZnO alone. On it the miss is 0.5 eV (15%) with a whole hole in either functional, which is no fresh test. Half a hole does as well on the oxides, but gives no separate first peak in the hydroxide. The heights weren't checked, and we found no measured spectrum of a film like these or of a defect.", "series": "O K edges: oxygen vacancies in amorphous In–Zn oxide (In:Zn = 1:5)", "cell": {"name": "cell 1, site 148", "atoms_with_no_defect": "In12 Zn60 O78", "side_Å": 12.31, "film's_density_g/cm³": 5.92}, "charge": "+2", "metals_about_the_vacant_site_in_the_perfect_film": "Zn4", "atoms_within_4_Å_of_the_defect_or_described_below,_by_their_numbers_in_this_cell,_xyz_in_Å": "the vacant site: 0.00 0.00 0.00; Zn 14: 1.07 0.72 1.16; O 121: 0.57 1.40 -0.98; O 95: 1.33 -1.26 0.53; Zn 57: -1.30 0.85 -1.35; O 109: -0.55 1.57 2.03; O 105: -2.81 0.32 -0.09; Zn 40: 2.32 -1.39 -1.05; Zn 42: -2.44 -1.36 0.84; O 148: -1.22 -2.67 0.08; Zn 48: -0.81 -2.26 -1.75; Zn 44: -2.18 1.85 1.02; O 107: -1.58 -0.69 -2.55; Zn 41: 0.43 -2.90 1.08; Zn 27: 1.64 0.92 -2.60; O 111: 1.74 -0.17 2.87; O 114: 1.04 -2.39 -2.18; O 137: 2.70 2.04 0.85; Zn 16: 2.81 -1.41 1.78; O 143: -2.38 -0.68 2.72; In 5: 1.62 3.26 -0.60; O 108: 3.21 0.14 -1.88; O 92: -1.72 3.50 -0.03; O 146: -1.78 2.15 -2.78", "about_this_form": ["The perfect film here is a lower form of the cell, to which the search for this defect led."], "O": "atom 111", "is": "the most changed O within 4 Å", "neighbours_(and_how_many_O_each_metal_has)": "Zn at 1.89 Å (4 O), Zn at 1.92 Å (4 O), Zn at 1.96 Å (4 O), Zn at 2.04 Å (5 O)", "from_the_defect_Å": 3.36, "in_the_perfect_film": "Zn at 1.95 Å (4 O), Zn at 1.96 Å (4 O), Zn at 1.96 Å (4 O), Zn at 1.99 Å (4 O)", "moved_from_there_Å": 0.3, "initial-state_shift_in_r²SCAN_eV": -0.49, "of_which_the_change_from_the_perfect_film_eV": -0.59, "absorption_in_the_perfect_film": {"cross-section_in_Mb_at_every_0.5_eV_from_528_eV": {"r²SCAN, whole hole": "0.00 0.00 0.00 0.00 0.00 0.01 0.02 0.06 0.13 0.23 0.41 0.64 0.82 0.95 1.07 1.11 1.05 1.01 1.03 0.97 0.90 0.83 0.69 0.53 0.45 0.45 0.46 0.41 0.37 0.37 0.39 0.44 0.45 0.41 0.36 0.33 0.29 0.25 0.24 0.24 0.27", "r²SCAN, half a hole": "0.00 0.00 0.00 0.00 0.01 0.03 0.07 0.11 0.17 0.26 0.41 0.57 0.69 0.81 0.93 1.03 1.10 1.21 1.21 1.22 1.25 1.13 0.89 0.70 0.65 0.65 0.58 0.50 0.47 0.49 0.55 0.59 0.55 0.48 0.44 0.38 0.32 0.28 0.28 0.30 0.31", "LAK, whole hole": "0.00 0.00 0.00 0.00 0.00 0.01 0.03 0.07 0.14 0.25 0.43 0.65 0.81 0.93 1.06 1.10 1.03 0.97 0.97 0.92 0.86 0.80 0.66 0.51 0.43 0.44 0.45 0.40 0.36 0.35 0.38 0.41 0.42 0.40 0.35 0.33 0.28 0.24 0.23 0.24 0.26"}, "peaks_in_eV_(and_Mb)": {"r²SCAN, whole hole": "535.4 (1.12), 543.8 (0.46)", "r²SCAN, half a hole": "537.9 (1.25), 543.5 (0.59)", "LAK, whole hole": "535.4 (1.10), 543.9 (0.42)"}, "edge_eV": {"r²SCAN, whole hole": 532.57, "r²SCAN, half a hole": 532.44, "LAK, whole hole": 532.51}, "mean_energy_eV": {"r²SCAN, whole hole": 538.52, "r²SCAN, half a hole": 538.83, "LAK, whole hole": 538.46}}, "absorption_with_the_defect": {"cross-section_in_Mb_at_every_0.5_eV_from_528_eV": {"r²SCAN, whole hole": "0.00 0.00 0.00 0.00 0.01 0.02 0.06 0.10 0.18 0.32 0.50 0.64 0.75 0.86 0.87 0.87 0.94 0.97 0.88 0.79 0.74 0.67 0.61 0.63 0.64 0.61 0.57 0.52 0.48 0.51 0.62 0.61 0.47 0.37 0.34 0.32 0.29 0.28 0.30 0.32 0.34", "r²SCAN, half a hole": "0.00 0.00 0.00 0.01 0.03 0.06 0.09 0.14 0.23 0.36 0.48 0.58 0.69 0.77 0.77 0.85 1.02 1.10 1.06 1.00 0.89 0.79 0.78 0.78 0.76 0.72 0.69 0.62 0.60 0.74 0.84 0.70 0.54 0.47 0.44 0.38 0.35 0.35 0.36 0.38 0.40", "LAK, whole hole": "0.00 0.00 0.00 0.00 0.01 0.03 0.07 0.11 0.20 0.35 0.51 0.62 0.73 0.84 0.85 0.87 0.92 0.92 0.83 0.76 0.72 0.63 0.58 0.60 0.61 0.60 0.55 0.50 0.46 0.50 0.59 0.56 0.43 0.36 0.34 0.32 0.29 0.28 0.29 0.32 0.33"}, "peaks_in_eV_(and_Mb)": {"r²SCAN, whole hole": "536.4 (0.97), 543.2 (0.64)", "r²SCAN, half a hole": "536.5 (1.10), 542.9 (0.84)", "LAK, whole hole": "536.3 (0.93), 540.0 (0.61), 543.1 (0.60)"}, "edge_eV": {"r²SCAN, whole hole": 532.29, "r²SCAN, half a hole": 532.09, "LAK, whole hole": 532.2}, "mean_energy_eV": {"r²SCAN, whole hole": 538.87, "r²SCAN, half a hole": 539.15, "LAK, whole hole": 538.81}}, "change_from_the_perfect_film_eV": {"edge": {"r²SCAN, whole hole": -0.28, "r²SCAN, half a hole": -0.35, "LAK, whole hole": -0.31}, "mean energy": {"r²SCAN, whole hole": 0.35, "r²SCAN, half a hole": 0.32, "LAK, whole hole": 0.35}}, "run_times": ["r²SCAN ground state, with core levels and field gradients, in VASP, 2 runs (149 to 150 atoms): 386 to 460 s each on 16 vCPUs (AMD EPYC, Intel Xeon).", "r²SCAN single point with a core hole, and its absorption at that density, in VASP, 2 runs (149 to 150 atoms): 790 to 1,152 s each on 16 vCPUs (AMD EPYC).", "r²SCAN single point with half a core hole, and its absorption at that density, in VASP, 2 runs (149 to 150 atoms): 1,017 to 1,150 s each on 16 vCPUs (AMD EPYC).", "LAK single point with a core hole, and its absorption at that density, in VASP, 2 runs (149 to 150 atoms): 1,427 to 1,489 s each on 16 vCPUs (AMD EPYC).", "LAK ground state, with core levels and field gradients, in VASP, 2 runs (149 to 150 atoms): 557 to 636 s each on 16 vCPUs (AMD EPYC, Intel Xeon)."]}